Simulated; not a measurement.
{"material": "amorphous SiO₂/largely crystalline HfO₂ with an oxide layer of 75% Ta and 25% Sr", "family": "dipole layers between amorphous silica and largely crystalline hafnia", "design": {"dopant": "Ta", "codopant": "Sr", "share": 25}, "added_cations_1e14_per_cm2": {"Sr": 1.81, "Ta": 5.44}, "method": "Learned potentials made this structure. NEP89 quenched the two films, and PET-MAD relaxed them, and then, with every mass set to 25 u, melted the middle of the stack at 5000 K, held it at 3200 K for 4.5 ps, cooled it to 1400 K in 9 ps and then to 100 K, and relaxed it. r²SCAN at 500 eV (PAW, Γ point, dipole correction) then relaxed it for up to 12 steps, towards 0.12 eV/Å. Atoms tagged 0 stayed where the potentials put them, and those tagged 2 moved as one body. The undoped stacks' and crystalline oxides' values were calculated beforehand in the DFT code, with the same PAW files. A threshold shift is the vacuum step of a blank, which is the same stack with a layer of HfO₂, less this stack's.", "check_against_measurements": "This method missed its check: for six elements, differences between mean shifts were 0.32 V off, where 0.25 was allowed and predicting no change gives 0.44. That supports a large change's direction, and not its size. The other quantities are unchecked. Measured with Sr alone, in other stacks: the most negative of five caps of unknown dose (Kirsch et al., Applied Physics Letters, 2008), whose shifts were 0.25 to 0.6 V in size (Sivasubramani et al., VLSI Symposium 2007).", "limits": "There is no silicon channel, gate metal or fixed charge, and the layer was put at the interface by hand. The potentials have no explicit long-range electrostatics. PET-MAD's energies favour large dipoles more than r²SCAN's do, so it probably exaggerates differences between layers. The slab's free faces can set its gap. The melt's height is fixed by an assumed volume for each oxide, which the added thickness mostly repeats.", "note": "This is one small glass. Its step scatters from glass to glass by 0.6 to 1.2 V, depending on the layer, so only the mean of many is a prediction. A state's shares are as the DFT code divides it among the atoms, and another division would give other shares.", "zero_of_the_shifts": "The blank only adds HfO₂ to HfO₂, which should shift nothing, yet its vacuum step lies 0.26 ± 0.05 V from that of the stack with no layer, for an unknown cause. So the zero of these shifts is unsure by about that much, and those from the blank were mostly more negative than the measured ones.", "threshold_shift_of_all_cells_V": {"mean": -0.465, "standard_error": 0.065, "cells": 127, "mean_from_the_stack_with_no_layer": -0.205}, "r2SCAN": {"vacuum_step_hafnia_less_silica_eV": -1.523, "slab_gap_eV": 4.009, "highest_filled_state_shares": {"Si": 0.0, "O": 0.96, "Hf": 0.04, "Sr": 0.0, "Ta": 0.01}, "lowest_empty_state_shares": {"Si": 0.0, "O": 0.37, "Hf": 0.18, "Sr": 0.0, "Ta": 0.45}, "threshold_shift_V": 0.256, "largest_force_left_eV_per_angstrom": 0.108, "dopants": {"Sr": {"effective_coordination_number": 4.18, "oxygen_bond_angstrom": 2.544, "share_of_its_oxygens_on_Si": 0.11, "share_of_its_oxygens_on_Hf": 0.78}, "Ta": {"effective_coordination_number": 4.64, "oxygen_bond_angstrom": 1.916, "share_of_its_oxygens_on_Si": 0.26, "share_of_its_oxygens_on_Hf": 0.59}}, "Si_O_Si_bridges": 45, "oxygens_on_one_Si": 7, "O_O_bonds": 0}, "structure_from_the_learned_potentials": {"cell_angstrom": [10.5, 10.5, 30.0], "elements": "Si O Si O O O O O O Si O O Si O O O Si O O O Si O O O Si O O O O O Si O Si Si Si Si Si Si O O O O O Si Si O O O Si O O Si O Si Si O O Si O Si O O O O Si O O O O O Si O O O O Hf O O O O Hf O O Hf O Hf Hf O O O O O Hf O Hf O Hf O Hf Hf Hf O Hf O Hf O Hf O Hf O O Hf O O Hf O Hf O O O O O O Hf Hf Hf Hf O O O O Hf O O O O O O O O O Hf O O O Sr O O O O Ta O Ta O Ta O O O O O O Ta O Sr O Ta Ta O O", "tags": "1101011001111011100000001111101011110001110010010010100110011011100100011222211212221212111121121112121222112221121122111211122112222222111122121111111111111111111111111", "positions_angstrom": [[8.297, 0.987, 14.355], [8.36, 2.184, 13.2], [9.562, 9.841, 6.698], [10.348, 7.343, 11.949], [8.583, 8.67, 6.09], [0.56, 2.392, 14.371], [1.945, 1.613, 12.084], [3.155, 3.699, 8.253], [9.185, 4.072, 5.993], [3.838, 6.622, 11.074], [2.954, 10.352, 10.304], [0.947, 9.721, 11.884], [8.004, 8.138, 9.911], [2.905, 9.26, 7.986], [4.088, 7.982, 10.198], [3.623, 3.545, 11.632], [2.892, 8.916, 9.554], [1.441, 1.63, 7.688], [7.373, 2.01, 6.172], [2.531, 6.176, 7.703], [7.741, 3.559, 6.624], [5.068, 5.57, 7.982], [2.299, 7.861, 5.762], [6.284, 1.317, 8.444], [2.337, 0.104, 11.776], [1.444, 2.991, 10.006], [9.51, 8.825, 9.963], [5.153, 5.76, 11.518], [6.018, 0.949, 12.439], [8.574, 0.166, 7.715], [7.335, 9.054, 12.707], [7.752, 3.458, 8.28], [4.884, 0.28, 13.527], [6.783, 2.632, 9.307], [5.109, 4.121, 11.361], [7.056, 2.188, 12.174], [7.122, 0.737, 7.188], [2.515, 6.272, 6.085], [0.587, 4.054, 7.708], [3.47, 10.197, 12.878], [6.229, 3.567, 12.388], [3.168, 5.576, 10.041], [2.121, 0.061, 5.784], [1.067, 1.28, 6.12], [8.896, 6.594, 12.165], [4.037, 5.784, 5.608], [10.129, 0.573, 5.785], [1.517, 8.139, 9.936], [3.575, 5.255, 8.537], [0.416, 9.106, 7.21], [5.578, 3.574, 9.879], [7.108, 8.424, 6.789], [9.142, 5.221, 12.96], [5.492, 5.781, 6.422], [1.964, 9.177, 6.659], [7.188, 9.035, 11.057], [5.935, 9.292, 13.526], [1.657, 3.068, 8.425], [7.347, 8.009, 8.348], [2.053, 3.121, 11.507], [8.196, 6.666, 10.648], [6.373, 9.893, 6.629], [2.851, 6.834, 12.334], [1.091, 4.086, 12.349], [0.304, 8.522, 10.936], [0.985, 2.749, 5.41], [1.237, 5.369, 5.537], [7.583, 2.13, 10.636], [6.233, 7.219, 6.156], [6.572, 4.59, 6.096], [0.334, 4.105, 6.108], [7.96, 7.588, 13.103], [8.858, 9.485, 19.214], [2.319, 8.176, 22.769], [0.556, 3.242, 24.584], [4.068, 7.062, 23.056], [5.814, 5.656, 22.57], [9.312, 3.972, 18.912], [5.459, 6.543, 18.699], [7.572, 0.436, 24.521], [7.035, 3.023, 19.091], [4.064, 3.246, 24.582], [0.562, 0.434, 24.527], [4.062, 1.811, 23.058], [7.912, 1.813, 17.664], [0.568, 7.059, 23.062], [9.118, 5.567, 20.35], [7.56, 3.245, 24.58], [7.515, 4.306, 20.64], [6.86, 4.465, 17.708], [4.38, 8.713, 17.197], [3.356, 4.951, 18.043], [9.31, 4.395, 24.157], [4.196, 2.695, 16.982], [5.954, 5.677, 20.479], [2.306, 0.399, 22.572], [9.529, 0.497, 20.292], [1.281, 5.273, 14.786], [5.219, 5.328, 16.918], [2.31, 4.394, 24.157], [5.61, 0.357, 20.438], [5.812, 2.927, 22.762], [0.259, 8.061, 18.745], [4.06, 5.686, 24.524], [0.558, 1.809, 23.055], [4.074, 8.494, 24.584], [8.697, 10.301, 17.351], [0.763, 6.297, 17.416], [5.813, 4.396, 24.151], [7.568, 8.495, 24.582], [5.818, 8.179, 22.761], [4.332, 8.176, 19.118], [0.474, 6.523, 20.818], [9.311, 5.655, 22.576], [2.322, 5.83, 20.388], [4.128, 6.72, 20.912], [9.321, 9.647, 24.153], [9.322, 8.177, 22.769], [3.883, 1.652, 20.944], [2.512, 1.142, 18.814], [0.778, 9.599, 20.161], [0.573, 8.492, 24.59], [1.543, 8.185, 14.73], [3.635, 2.88, 19.008], [9.721, 2.872, 17.359], [7.563, 1.811, 23.051], [5.821, 9.644, 24.152], [2.306, 7.516, 19.107], [5.514, 1.63, 18.947], [5.815, 0.402, 22.57], [7.559, 5.688, 24.529], [7.568, 7.062, 23.056], [4.065, 0.436, 24.526], [2.309, 2.923, 22.772], [9.316, 0.402, 22.566], [2.304, 5.651, 22.574], [4.326, 1.93, 13.96], [9.437, 4.117, 15.712], [2.244, 3.945, 20.065], [5.174, 3.956, 19.806], [0.562, 5.684, 24.534], [2.319, 9.645, 24.158], [7.602, 1.364, 20.696], [9.31, 2.929, 22.764], [7.591, 6.813, 20.957], [1.296, 0.054, 15.259], [6.917, 1.394, 15.131], [6.163, 6.848, 16.049], [5.994, 9.212, 19.543], [0.672, 1.554, 20.985], [2.218, 0.382, 20.457], [10.371, 9.113, 17.101], [1.888, 5.037, 16.763], [3.437, 5.776, 15.734], [5.277, 2.346, 15.484], [3.706, 9.641, 20.484], [4.24, 7.818, 14.518], [1.234, 3.333, 17.122], [9.202, 6.813, 18.82], [10.119, 1.148, 18.452], [8.346, 10.143, 13.411], [2.679, 6.908, 14.24], [7.254, 9.281, 16.367], [8.537, 6.262, 16.512], [4.724, 10.472, 15.211], [10.488, 4.038, 13.973], [5.518, 8.692, 15.732], [5.696, 4.107, 15.29], [9.385, 0.802, 15.559]]}, "structure_after_r2SCAN": {"cell_angstrom": [10.5, 10.5, 30.0], "elements": "Si O Si O O O O O O Si O O Si O O O Si O O O Si O O O Si O O O O O Si O Si Si Si Si Si Si O O O O O Si Si O O O Si O O Si O Si Si O O Si O Si O O O O Si O O O O O Si O O O O Hf O O O O Hf O O Hf O Hf Hf O O O O O Hf O Hf O Hf O Hf Hf Hf O Hf O Hf O Hf O Hf O O Hf O O Hf O Hf O O O O O O Hf Hf Hf Hf O O O O Hf O O O O O O O O O Hf O O O Sr O O O O Ta O Ta O Ta O O O O O O Ta O Sr O Ta Ta O O", "tags": "1101011001111011100000001111101011110001110010010010100110011011100100011222211212221212111121121112121222112221121122111211122112222222111122121111111111111111111111111", "positions_angstrom": [[8.155, 0.942, 14.28], [8.311, 2.128, 13.123], [9.562, 9.841, 6.698], [10.268, 7.261, 11.898], [8.583, 8.67, 6.09], [0.392, 2.234, 14.238], [1.869, 1.57, 12.054], [3.155, 3.699, 8.253], [9.185, 4.072, 5.993], [3.774, 6.6, 11.07], [2.844, 10.341, 10.264], [0.869, 9.662, 11.872], [7.955, 8.117, 9.894], [2.905, 9.26, 7.986], [4.03, 7.97, 10.212], [3.556, 3.52, 11.62], [2.835, 8.892, 9.546], [1.441, 1.63, 7.688], [7.373, 2.01, 6.172], [2.531, 6.176, 7.703], [7.741, 3.559, 6.624], [5.068, 5.57, 7.982], [2.299, 7.861, 5.762], [6.284, 1.317, 8.444], [2.244, 0.063, 11.742], [1.407, 2.974, 9.992], [9.453, 8.805, 9.962], [5.082, 5.737, 11.539], [5.962, 0.875, 12.389], [8.574, 0.166, 7.715], [7.219, 8.967, 12.671], [7.752, 3.458, 8.28], [4.786, 0.216, 13.456], [6.756, 2.643, 9.288], [5.044, 4.098, 11.349], [6.973, 2.136, 12.121], [7.122, 0.737, 7.188], [2.515, 6.272, 6.085], [0.587, 4.054, 7.708], [3.388, 10.124, 12.802], [6.153, 3.507, 12.366], [3.14, 5.552, 10.028], [2.121, 0.061, 5.784], [1.067, 1.28, 6.12], [8.801, 6.527, 12.088], [4.037, 5.784, 5.608], [10.129, 0.573, 5.785], [1.458, 8.103, 9.906], [3.575, 5.255, 8.537], [0.416, 9.106, 7.21], [5.539, 3.575, 9.863], [7.108, 8.424, 6.789], [8.974, 5.113, 12.818], [5.492, 5.781, 6.422], [1.964, 9.177, 6.659], [7.11, 8.989, 11.027], [5.78, 9.162, 13.431], [1.657, 3.068, 8.425], [7.347, 8.009, 8.348], [1.992, 3.08, 11.496], [8.116, 6.627, 10.582], [6.373, 9.893, 6.629], [2.694, 6.764, 12.249], [0.99, 4.026, 12.312], [0.243, 8.462, 10.914], [0.985, 2.749, 5.41], [1.237, 5.369, 5.537], [7.543, 2.116, 10.608], [6.233, 7.219, 6.156], [6.572, 4.59, 6.096], [0.334, 4.105, 6.108], [7.877, 7.51, 13.056], [8.511, 9.322, 19.036], [1.944, 8.022, 22.522], [0.181, 3.089, 24.337], [3.692, 6.908, 22.809], [5.438, 5.502, 22.323], [8.983, 3.792, 18.723], [5.118, 6.414, 18.488], [7.197, 0.282, 24.274], [6.678, 2.849, 18.872], [3.688, 3.093, 24.335], [0.187, 0.28, 24.28], [3.686, 1.657, 22.81], [7.605, 1.622, 17.522], [0.192, 6.906, 22.815], [8.752, 5.411, 20.095], [7.184, 3.091, 24.333], [7.141, 4.152, 20.401], [6.536, 4.281, 17.467], [4.071, 8.683, 17.042], [2.907, 4.964, 17.995], [8.935, 4.241, 23.91], [3.95, 2.913, 16.796], [5.592, 5.517, 20.255], [1.931, 0.245, 22.325], [9.167, 0.343, 20.103], [0.947, 5.162, 14.674], [4.831, 5.155, 16.813], [1.934, 4.24, 23.91], [5.235, 0.22, 20.195], [5.436, 2.773, 22.515], [-0.102, 7.89, 18.574], [3.685, 5.532, 24.276], [0.182, 1.655, 22.808], [3.699, 8.34, 24.337], [8.41, 10.122, 17.189], [0.394, 6.122, 17.296], [5.438, 4.242, 23.904], [7.192, 8.341, 24.335], [5.443, 8.025, 22.514], [3.982, 8.048, 18.92], [0.111, 6.377, 20.534], [8.936, 5.501, 22.33], [1.973, 5.677, 20.093], [3.756, 6.569, 20.668], [8.946, 9.493, 23.906], [8.946, 8.023, 22.522], [3.499, 1.535, 20.694], [2.186, 0.966, 18.549], [0.415, 9.448, 19.986], [0.197, 8.338, 24.342], [1.199, 8.039, 14.589], [3.222, 2.759, 18.798], [9.444, 2.671, 17.201], [7.188, 1.657, 22.804], [5.445, 9.49, 23.905], [1.953, 7.448, 18.887], [5.136, 1.471, 18.68], [5.44, 0.248, 22.323], [7.184, 5.534, 24.282], [7.192, 6.908, 22.81], [3.689, 0.282, 24.279], [1.934, 2.769, 22.525], [8.941, 0.248, 22.319], [1.929, 5.497, 22.327], [4.209, 1.874, 13.833], [9.202, 3.92, 15.552], [1.875, 3.768, 19.912], [4.809, 3.821, 19.514], [0.186, 5.53, 24.287], [1.944, 9.491, 23.911], [7.223, 1.231, 20.478], [8.935, 2.775, 22.517], [7.216, 6.655, 20.715], [1.034, -0.116, 15.161], [6.77, 1.416, 14.982], [5.785, 6.709, 15.925], [5.654, 9.06, 19.371], [0.313, 1.418, 20.746], [1.847, 0.24, 20.211], [10.087, 8.964, 16.934], [1.528, 4.894, 16.616], [3.108, 5.644, 15.613], [5.117, 2.347, 15.356], [3.354, 9.519, 20.269], [3.885, 7.784, 14.433], [0.975, 3.168, 17.072], [8.8, 6.654, 18.574], [9.822, 0.957, 18.281], [8.204, 10.073, 13.389], [2.371, 6.791, 14.128], [7.023, 9.094, 16.17], [8.142, 6.062, 16.259], [4.63, 10.432, 15.119], [10.246, 3.851, 13.826], [5.241, 8.559, 15.602], [5.475, 4.084, 15.053], [9.195, 0.765, 15.518]]}, "run_times": ["melt and quench of 2 cells with the learned potential PET-MAD, 64 runs (169 atoms): 2,132 to 3,980 s each on 4 vCPUs (AMD EPYC, Intel Xeon).", "r²SCAN relaxation, 128 runs (169 atoms): 130 to 752 s each on 16 vCPUs (AMD EPYC, Intel Xeon).", "HSE06 single point, 4 runs (169 atoms): 419 to 652 s each on 16 vCPUs (AMD EPYC)."]}